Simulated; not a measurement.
{"formula": "MgAu3Zn2", "space_group": "P4/mmm", "property": "Bader charges", "method": {"name": "r²SCAN, with Bader's analysis of the density", "program": "our DFT code", "known_error": "In our tests on over 100 crystals, our DFT code's and VASP's mean charges of an element differed by 0.01 e in the median, and by about 0.3 e at most, in perchlorates, where our DFT code's match a calculation with all the electrons."}, "notes": ["Sites are numbered by element in the order of the structure's list, and are given only where an element's atoms differ by 0.05 e or more.", "A Bader charge is not an oxidation state: in a salt it's usually smaller, and in an alloy it also counts how the atoms share the space.", "Our own script averages the atoms' charges, and gives any maximum of the density on a bond between two like atoms of a non-metal or metalloid to those atoms.", "Electrons between the atoms, as in an electride, count as an atom's unless the density has a maximum there.", "The values leave out spin–orbit coupling."], "structure": {"cell": {"a": 3.208, "c": 9.458}, "sites": [["Mg", "1a", 0, 0, 0], ["Au", "1d", 0.5, 0.5, 0.5], ["Au", "2h", 0.5, 0.5, 0.1787], ["Zn", "2g", 0, 0, 0.3383]], "relaxed_in": "r²SCAN", "starting_structure": "a calculated one from the Alexandria database"}, "values": {"mean_charges_e": {"Mg": 1.63, "Au": -0.94, "Zn": 0.6}, "charges_of_unlike_sites_e": {"Au1": -0.62, "Au2": -1.11}, "mean_basin_volumes_Å3": {"Mg": 5.6, "Au": 22.9, "Zn": 11.5}}, "ground_state": {"method": "r²SCAN", "program": "our DFT code", "energy_above_hull_meV_per_atom": 7, "magnetic_order": "none"}, "run_times": {"this_property": ["Our DFT code, r²SCAN single point with Bader charges (6 atoms, 968 k-points): 15 s on 4 vCPUs (AMD EPYC)."]}}